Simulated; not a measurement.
{"formula": "Ba5Bi2O9(O2)", "space_group": "C2", "property": "spin–orbit splittings at the band edges", "method": {"name": "r²SCAN with spin–orbit coupling", "program": "dft", "known_error": "In our tests on 11 semiconductors with no atom heavier than tellurium, r²SCAN's split-off energies were typically 5% under the measured ones (in Carrier and Wei, arXiv:cond-mat/0403409), while its gaps are usually too narrow, and its spin splittings have had only one test against measurement (Sakano et al., arXiv:1205.3005)."}, "notes": ["The bands, and so the gap, were made self-consistent with spin–orbit coupling, with no atom moved.", "The remaining notes are on the crystal's structure and ground state.", "The gap in r²SCAN is typically 20 to 30% too narrow, by our tests."], "structure": {"cell": {"a": 6.207, "b": 10.704, "c": 18.753, "beta": 93.01}, "sites": [["Ba", "2a", 0, 0, 0], ["Ba", "2b", 0, 0.3179, 0.5], ["Ba", "4c", 0.002, 0.6572, 0.617], ["Ba", "4c", 0.0019, 0.6565, 0.1172], ["Ba", "4c", 0.0081, 0.3168, 0.727], ["Ba", "4c", 0.0135, 0.9897, 0.2267], ["Bi", "4c", 0.0183, 0.3265, 0.9196], ["Bi", "4c", 0.0157, 0.9897, 0.4196], ["O", "2a", 0, 0.478, 0], ["O", "2b", 0, 0.8367, 0.5], ["O", "4c", 0.039, 0.1608, 0.3733], ["O", "4c", 0.0454, 0.1582, 0.8701], ["O", "4c", 0.0886, 0.7074, 0.2512], ["O", "4c", 0.1194, 0.6368, 0.7516], ["O", "4c", 0.1925, 0.4107, 0.1524], ["O", "4c", 0.206, 0.9146, 0.652], ["O", "4c", 0.2189, 0.4135, 0.6236], ["O", "4c", 0.2127, 0.9045, 0.1204], ["O", "4c", 0.2255, 0.0591, 0.5104], ["O", "4c", 0.2237, 0.2547, 0.0118]], "relaxed_in": "r²SCAN", "starting_structure": "a guess, made by putting other elements into another crystal's structure, and relaxing or resizing it with learned potentials"}, "values": {"r²SCAN_gap_without_the_coupling_eV": 1.62, "r²SCAN_gap_with_the_coupling_eV": 1.65, "valence_top_at": "Γ", "conduction_bottom_at": "Γ", "valence_spin_splitting_meV": 0, "conduction_spin_splitting_meV": 0, "conduction_spin_splitting_coefficient_α_eV_Å": "under 0.05"}, "ground_state": {"method": "r²SCAN", "program": "dft", "energy_above_hull_meV_per_atom": 5, "magnetic_order": "none"}, "notes_on_the_results": {"notes": ["Without the coupling, neither edge is a threefold level that lies clear of the other bands, so no split-off energy is given.", "Spins at the valence edge: the band's two branches lie within 1 meV of each other. At Γ the level is fourfold, or nearly, so no one linear coefficient describes it.", "Spins at the conduction edge: the band's two branches lie within 1 meV of each other. Near Γ they have no splitting that is linear in k, or one with a coefficient under 0.05 eV Å. The fit gives about 0.010, which is too small to be resolved here."]}, "run_times": {"this_property": ["r²SCAN+SOC single point with band energies (36 atoms, 24 k-points, with a search for the band edges over many further k-points): 7.2 min on 16 vCPUs (AMD EPYC)."]}}